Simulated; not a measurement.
{"formula": "LaScO3", "space_group": "Pnma", "property": "an insulator's optical gap, which is its quasiparticle gap less the exciton's binding", "method": {"name": "G₀W₀ with the Bethe–Salpeter equation, starting from the crystal as relaxed in r²SCAN", "program": "dft", "as_run": ["Optical gap by G₀W₀ and the Bethe–Salpeter equation, in the DFT code, from r²SCAN's states on its structure from r²SCAN. Spin–orbit coupling, phonons and the ions' screening are left out. G₀W₀'s gap includes the effect of the self-energy's off-diagonal terms."], "by_quantity": ["optical gap: G₀W₀ and the Bethe–Salpeter equation, for the lowest exciton, which may be dark or indirect"], "in_general": "The lowest singlet exciton's binding energy is taken off G₀W₀'s gap from r²SCAN. Spin–orbit coupling, phonons and the ions' screening are left out. The result missed 45 measured optical gaps above 3 eV by 0.4 eV on average, against HSE06's 0.8. It averaged 0.3 eV too low above 5 eV. Those tests extrapolated the basis, where this calculation takes the DFT code's correction for it, and their errors needn't hold where compact d or f levels form a band edge. None of these tests had the self-energy's off-diagonal terms. The DFT code calculates the quasiparticle levels and solves the equation. Our own scripts extrapolate both in k-points, apply the DFT code's correction for the incomplete basis and the effect of its off-diagonal terms, subtract the binding from the gap, and use the Wannier–Mott formula for an exciton that is too wide.", "caveats": ["No parameter was fitted to measurement, but r²SCAN is G₀W₀'s usual start here because it came nearest to measured gaps in tests, which may have included this crystal."]}, "caution": "Some of these results are doubtful; see the notes after them.", "structure": {"cell": {"a": 5.796, "b": 8.097, "c": 5.678}, "sites": [["La", "4c", 0.0438, 0.25, 0.4891], ["Sc", "4a", 0, 0, 0], ["O", "4c", 0.4679, 0.25, 0.598], ["O", "8d", 0.2042, 0.5522, 0.7043]], "relaxed_in": "r²SCAN", "starting_structure": "a measured one from the Crystallography Open Database"}, "values": {"optical_gap_by_G₀W₀_and_the_Bethe–Salpeter_equation_in_eV": 5.95, "energy_of_the_lowest_direct_exciton_by_G₀W₀_and_the_Bethe–Salpeter_equation_in_eV": 5.95, "excess_of_the_least_direct_gap_over_the_band_gap_by_G₀W₀_before_the_exciton_in_eV": 0, "binding_energy_of_the_exciton_that_the_optical_gap_counts_in_eV": 0.48, "band_gap_by_G₀W₀_before_the_exciton_in_eV": 6.43, "is_found_to_have_a_dark_or_weak_lowest_exciton_with_no_bright_line_within_0.4_eV_(counted_as_no_if_its_brightness_isn't_calculated)": false}, "notes_on_the_results": {"notes": ["Optical gap by G₀W₀ and the Bethe–Salpeter equation, in the DFT code, from r²SCAN's states on its structure from r²SCAN. Spin–orbit coupling, phonons and the ions' screening are left out. G₀W₀'s gap includes the effect of the self-energy's off-diagonal terms.", "Band gap by G₀W₀: 6.43 eV, direct, at Γ. Other k-points, in another valley or along a flat band, lie so near an edge in energy that whether the gap is direct is too close to tell. Taken at face value, the valence band is 0.03 eV lower at a point near k = (0.09, 0, 0.24) than at Γ, and the conduction band is 0.05 eV higher at a point near k = (0.13, 0.04, 0.21) than at Γ. Here k is in the reciprocal axes of the conventional cell. The band gap includes −0.01 eV from the DFT code's correction for its incomplete basis, and −0.28 eV from the self-energy's off-diagonal terms, which let the bands mix. The Bethe–Salpeter equation is solved without either, and the binding energy is then adjusted by a rough estimate of their effect.", "On r²SCAN's bands, all moved by one shift, the equation binds the lowest singlet exciton by 0.51 eV below the least direct gap, with an electronic permittivity of 4.30 in the random-phase approximation, after numerical corrections to the 0.49 and 0.47 eV that meshes of 54 and 90 k-points give. On G₀W₀'s own levels, by a run on a coarse mesh, that becomes 0.48 eV.", "Whether the lowest singlet is bright is not settled, since a finer mesh or more bands may change the order of the lowest levels.", "Optical gap: 5.95 eV, with a numerical error of about 0.26 eV. That error's share from the basis isn't measured for this crystal, but is taken as 40% of G₀W₀'s correction for it, and at least 0.25 eV.", "r²SCAN can mix the empty f levels of La with the d levels, which the off-diagonal terms can undo. Any remark on the bands' order is for the states before they mix.", "The compact f levels of La converge very slowly with the basis in GW, so where they form a band edge, the gap rests on the DFT code's correction for that basis, and may be off by a few tenths of an eV.", "The self-energy's off-diagonal terms, which G₀W₀ usually leaves out, are included here. They change its band gap by −0.28 eV, and that figure may be off by an amount that isn't measured for this crystal."], "on_the_method": {"caveats": ["The compact f levels of La converge very slowly with the basis in GW, so where they form a band edge, the gap rests on the DFT code's correction for that basis, and may be off by a few tenths of an eV.", "The self-energy's off-diagonal terms, which G₀W₀ usually leaves out, are included here. They change its band gap by −0.28 eV, and that figure may be off by an amount that isn't measured for this crystal."], "uncertainty_of_the_calculation": {"optical gap": "0.26 eV"}}}, "run_times": {"this_calculation": ["G₀W₀@r²SCAN quasiparticle energies with their ground state (20 atoms, 8 k-points, 685 bands, 100 eV screening cutoff): 44 s on 4 vCPUs (AMD EPYC).", "G₀W₀@r²SCAN quasiparticle energies with their ground state (20 atoms, 3×3×3 k-mesh, 685 bands, 100 eV screening cutoff): 27 s on 16 vCPUs (AMD EPYC).", "G₀W₀@r²SCAN quasiparticle energies without the basis correction, with their ground state (20 atoms, 3×3×3 k-mesh, 685 bands, 100 eV screening cutoff): 1.8 min on 16 vCPUs (Intel Xeon).", "G₀W₀@r²SCAN quasiparticle energies with the basis correction, with their ground state (20 atoms, 3×3×3 k-mesh, 512 bands, 100 eV screening cutoff): 1.9 min on 16 vCPUs (Intel Xeon).", "G₀W₀@r²SCAN quasiparticle energies with the basis correction and off-diagonal terms, with their ground state (20 atoms, 3×3×3 k-mesh, 623 bands, 100 eV screening cutoff): 8.3 min on 16 vCPUs (Intel Xeon).", "r²SCAN single point with band energies (20 atoms, 36 k-points, bands at 8 k-points): 12 s on 4 vCPUs (AMD EPYC).", "r²SCAN single point with band energies, 2 runs (20 atoms, 150 k-points): 8 s (bands at 16 k-points) and 10 s (bands at 53 k-points) on 16 vCPUs (AMD EPYC).", "r²SCAN DFPT permittivity and Born charges with their ground state (20 atoms, 54 k-points, 96-point k-mesh for the field's response in a reduced basis): 2.2 min on 16 vCPUs (AMD EPYC).", "BSE@r²SCAN singlet and triplet excitons with their ground state and RPA screening, 4 runs (20 atoms, 20 valence and 12 conduction bands, 214 empty bands in the screening, 50 eV screening cutoff): from 26 s (24 k-points) to 3.3 min (90 k-points) on 16 vCPUs (AMD EPYC), summing to 6.5 min.", "BSE@r²SCAN singlet and triplet excitons with their ground state and RPA screening (20 atoms, 24 k-points, 36 valence and 47 conduction bands, 698 empty bands in the screening, 110 eV screening cutoff): 3.8 min on 32 vCPUs (AMD EPYC).", "BSE@G₀W₀@r²SCAN singlet exciton with its quasiparticle energies and ground state (20 atoms, 54 k-points, 20 valence and 12 conduction bands, 605 empty bands in the screening, 100 eV screening cutoff): 28 min on 16 vCPUs (AMD EPYC).", "Together these used 15 vCPU-hours."]}}